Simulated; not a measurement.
{"formula": "AgCd2GaS4", "space_group": "Pmn2_1", "property": "relaxed structure and ground state", "method": {"name": "PBE", "program": "dft", "in_general": "The crystal is relaxed with density functional theory in a plane-wave PAW code, using PBE, a GGA functional, with spin. DFT starts from a learned potential's guess (PET-MAD or PET-OMat) where that lies near the starting structure, and from the starting structure too where the guess goes far. A few collinear magnetic orders are tried wherever a moment survives, and the relaxation keeps the starting symmetry unless such an order lowers it. All this is at 0 K, for perfectly ordered crystals, without zero-point energy, spin–orbit coupling, a Hubbard U or long-range dispersion forces."}, "structure": {"cell": {"a": 8.233, "b": 7.001, "c": 6.688}, "sites": [["Ag", "2a", 0, 0.158, 0], ["Cd", "4b", 0.2473, 0.3251, 0.4969], ["Ga", "2a", 0, 0.8231, 0.5004], ["S", "2a", 0, 0.1348, 0.6159], ["S", "2a", 0, 0.8214, 0.1548], ["S", "4b", 0.234, 0.6752, 0.6132]], "relaxed_in": "PBE", "starting_structure": "a measured one from the Crystallography Open Database", "before_relaxation": {"space_group": "Pmn2_1", "cell": {"a": 8.139, "b": 6.939, "c": 6.601}, "sites": [["Ag", "2a", 0, 0.161, 0], ["Cd", "4b", 0.2477, 0.3264, 0.4972], ["Ga", "2a", 0, 0.8257, 0.5002], ["S", "2a", 0, 0.1394, 0.6132], ["S", "2a", 0, 0.8222, 0.1461], ["S", "4b", 0.2357, 0.6725, 0.6132]]}}, "values": {"volume_Å3_per_atom": 24.09, "density_g_per_cm3": 4.57, "formation_energy_eV_per_atom": -0.59, "band_gap_eV": 1.02, "least_direct_gap_eV": 1.02, "magnetic_order": "none"}, "measured": ["Measured at an unlisted temperature: a = 8.139 Å, b = 6.939 Å and c = 6.601 Å (Pervukhina et al., Acta Crystallographica E, 2005; COD 2205826). The relaxed volume is 3.4% larger. In the measured cell, the relaxed fractional coordinates put every atom within 0.05 Å of its measured place."], "notes_on_the_results": {"notes": ["Relaxed AgCd₂GaS₄: space group Pmn2_1, 16 atoms in the primitive cell, 24.09 Å³ per atom, 4.57 g/cm³", "Neighbours: Ag has 4 S (2 at 2.57 and 2 at 2.60 Å) [AgS₄ tetrahedron, angles 107 to 115°]. Cd has 4 S (1 at 2.55, 1 at 2.56 and 2 at 2.57 Å) [CdS₄ tetrahedron]. Ga has 4 S at 2.31 Å [GaS₄ tetrahedron]. S1 has 1 Ga at 2.31 Å, 2 Cd at 2.56 Å and 1 Ag at 2.57 Å. S2 has 1 Ga at 2.31 Å, 2 Cd at 2.55 Å and 1 Ag at 2.57 Å. S3 has 1 Ga at 2.31 Å, 2 Cd at 2.57 Å and 1 Ag at 2.60 Å. The shortest Ag–Cd distance is 3.97 Å.", "Formation energy: −0.590 eV per atom, from fcc Ag (space group Fm-3m), hcp Cd (space group P6_3/mmc), α-Ga (space group Cmce) and orthorhombic S₈ (space group Fddd).", "Magnetism: no moments survive from a start with parallel spins.", "Band gap (PBE): 1.02 eV, direct, at Γ."]}, "run_times": {"this_calculation": ["PBE single point, 2 runs (16 atoms): 36 s (36 k-points, spin-polarised) and 36 s (96 k-points) on 4 vCPUs (Intel Xeon).", "PBE relaxation (16 atoms, 36 k-points, 5 steps): 33 s on 4 vCPUs (Intel Xeon).", "PBE single point with band energies (16 atoms, 36 k-points, bands at 72 k-points): 14 s on 16 vCPUs (AMD EPYC).", "PBE single point with band energies, 3 runs (16 atoms, 36 k-points): from 11 s (bands at 6 k-points) to 23 s (bands at 5 k-points) on 4 vCPUs (AMD EPYC), summing to 51 s.", "Together these used 14 vCPU-minutes."]}}